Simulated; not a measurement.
{"formula": "BaGeSe2", "space_group": "C2/c", "property": "Bader charges", "method": {"name": "r²SCAN+rVV10, with Bader's analysis of the density", "program": "our DFT code", "known_error": "In our tests on over 100 crystals, our DFT code's and VASP's mean charges of an element differed by 0.01 e in the median, and by about 0.3 e at most, in perchlorates, where our DFT code's match a calculation with all the electrons."}, "notes": ["A Bader charge is not an oxidation state: in a salt it's usually smaller, and in an alloy it also counts how the atoms share the space.", "Our own script averages the atoms' charges, and gives any maximum of the density on a bond between two like atoms of a non-metal or metalloid to those atoms.", "The remaining notes are on the crystal's structure and ground state.", "The gap in r²SCAN+rVV10 is typically 20 to 30% too narrow, by our tests."], "structure": {"cell": {"a": 8.681, "b": 9.564, "c": 7.184, "beta": 121.39}, "sites": [["Ba", "4e", 0, 0.142, 0.25], ["Ge", "4e", 0, 0.5774, 0.25], ["Se", "8f", 0.2165, 0.4103, 0.2301]], "relaxed_in": "r²SCAN+rVV10", "starting_structure": "a calculated one from the Alexandria database"}, "values": {"mean_charges_e": {"Ba": 1.45, "Ge": 0.67, "Se": -1.06}, "mean_basin_volumes_Å3": {"Ba": 28.4, "Ge": 24.3, "Se": 37.3}}, "ground_state": {"method": "r²SCAN+rVV10", "program": "our DFT code", "energy_above_hull_meV_per_atom": 154, "magnetic_order": "none"}, "run_times": {"this_property": ["Our DFT code, r²SCAN+rVV10 single point with Bader charges (8 atoms, 175 k-points): 26 s on 4 vCPUs (AMD EPYC)."]}}